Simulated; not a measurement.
{"formula": "Ca6ZnGa3", "space_group": "P2_1/m", "property": "orbital make-up of the electronic states", "method": {"name": "r²SCAN, with Löwdin's projections of the states", "program": "our DFT code", "known_error": "In our tests on 61 crystals, our DFT code and VASP agreed within 0.05 eV on a centre and 1 point on a share nine times in ten, but another choice of orbitals often changes a share by 10 to 60% of itself, and typically moves a centre by 0.1 eV, or by 0.3 for an early metal's d and 0.7 for a metal's p."}, "notes": ["Our DFT code projects the states on free atoms' orbitals, made orthogonal by Löwdin's method, and our own script averages over energy, so counts and shares are approximate.", "A shell's centre is the mean energy of the middle 80% of its filled states, over all its element's atoms, and its marks are the means around their 10% and 90% points. Its count includes its share of the bonds, so a formally empty shell has one too.", "In our tests against measurement (in arXiv:1505.05245 and arXiv:2007.11150), r²SCAN put the d states of Zn and Cd 1.6 to 3.2 eV too high.", "Energies are from the Fermi level, and states are counted down to −17 eV. A shell may have gaps between its marks, so its centre is a mean and needn't be a level. Weight in a distant band can pull a mark far out, and the centre too.", "Densities of states are of both spins, and are converged to about 5%, except beside narrow peaks and in dips. Those at the Fermi level are averaged over about 0.1 eV, so beside a steep edge they take in its tail.", "The rest of the states lies in shells that aren't named, such as most elements' outer s, or in no orbital, as between the atoms. Most metals' empty p shells aren't projected on, so their neighbours' counts and shares take in part of that weight.", "The empty d shell of Ca is projected on for the shares, and not for the counts.", "The d shell of Ca is wide enough to take in part of the neighbours' states, so its weight at the Fermi level can be too high."], "values": {"filled_shells": {"Zn 3d": {"electrons_per_atom": 10.0, "centre_eV": -7.23, "lower_mark_eV": -7.3, "upper_mark_eV": -7.1}, "Ga 4s": {"electrons_per_atom": 1.6, "centre_eV": -5.81, "lower_mark_eV": -7.3, "upper_mark_eV": -3.0}, "Ga 4p": {"electrons_per_atom": 3.1, "centre_eV": -1.41, "lower_mark_eV": -3.7, "upper_mark_eV": -0.5}}, "states_at_the_fermi_level_per_eV_per_atom": 0.32, "mean_states_per_eV_per_atom_in_ranges_from_the_fermi_level": {"−1.5 to 0 eV": 0.62, "−0.3 to 0 eV": 0.39, "0 to 0.3 eV": 0.43, "0 to 1.5 eV": 0.62}, "shares_at_the_fermi_level_percent": {"Ca 3d": 54, "Ga 4p": 19, "Ga 4s": 3, "the rest": 23}, "states_at_the_fermi_level_per_eV_per_atom_of_its_element": {"Ca 3d": 0.29, "Zn 3d": 0.005, "Ga 4s": 0.031, "Ga 4p": 0.2}}, "structure": {"cell": {"a": 9.208, "b": 5.191, "c": 12.031, "beta": 111.44}, "sites": [["Ca", "2e", 0.0206, 0.25, 0.4106], ["Ca", "2e", 0.2508, 0.25, 0.9988], ["Ca", "2e", 0.3661, 0.25, 0.6407], ["Ca", "2e", 0.3799, 0.25, 0.3625], ["Ca", "2e", 0.6617, 0.25, 0.1742], ["Ca", "2e", 0.8335, 0.25, 0.8332], ["Zn", "2e", 0.5439, 0.25, 0.9061], ["Ga", "2e", 0.0823, 0.25, 0.7228], ["Ga", "2e", 0.7457, 0.25, 0.5314], ["Ga", "2e", 0.9714, 0.25, 0.1288]], "relaxed_in": "r²SCAN", "starting_structure": "a calculated one from the Alexandria database"}, "ground_state": {"method": "r²SCAN", "program": "our DFT code", "energy_above_hull_meV_per_atom": 70, "magnetic_order": "none"}, "notes_on_the_results": {"notes": ["Within 1.5 eV of the Fermi level the density of states, per eV and atom and averaged over about 0.1 eV, is highest (0.96) at the upper end of that range. Within 1.5 eV of the Fermi level it is lowest (0.32) at the Fermi level."]}, "run_times": {"this_property": ["Our DFT code, r²SCAN single point with density of states, 2 runs (20 atoms, 112 k-points, 624-point k-mesh for the density of states): 2.8 to 2.9 min each on 16 vCPUs (Intel Xeon).", "Of these, the runs added for the analysis of the shells (methods run: r²SCAN) used 44 vCPU-minutes.", "Of these, the runs added for the analysis of the Fermi level (methods run: r²SCAN) used 46 vCPU-minutes.", "A calculation may also rest on runs that weren't added for it."]}}